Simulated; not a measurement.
{"formula": "LiGeSe2", "space_group": "P-1", "property": "relaxed structure and formation energy", "method": {"name": "r²SCAN", "program": "dft", "known_error": "On compounds other than oxides and halides in our tests, it missed measured formation enthalpies by 0.06 eV per atom and volumes by 1.6% on average. Its competing phases and elements may have used any of our builds. Put on one zero, their energies agreed within 0.13 meV per atom in nine of ten, but about one magnetic run in fifty ended in another state."}, "notes": ["A learned potential took the relaxation's first steps, and DFT finished it. No distortion of lower symmetry was looked for, except any that an order of spins or orbitals brings, so the crystal may be unstable against one.", "The hull is built from a list of measured and predicted phases of these elements, in the same method. Most of those were relaxed by a learned potential and then loosely by DFT, which in a few left the potential's cell as it was.", "A label such as Li1 counts that element's sites, in the structure's order.", "The formation energy is relative to bcc Li, diamond Ge and trigonal Se.", "Our list of phases has no other structure of this formula, so none was compared.", "The gap in r²SCAN is typically 20 to 30% too narrow, by our tests."], "structure": {"cell": {"a": 6.873, "b": 8.739, "c": 10.722, "alpha": 74.21, "beta": 76.09, "gamma": 68.93}, "sites": [["Li", "1a", 0, 0, 0], ["Li", "1f", 0.5, 0, 0.5], ["Li", "2i", 0.0093, 0.3525, 0.6913], ["Li", "2i", 0.4697, 0.3136, 0.176], ["Ge", "2i", 0.0405, 0.0275, 0.2948], ["Ge", "2i", 0.0521, 0.742, 0.5962], ["Ge", "2i", 0.0674, 0.616, 0.947], ["Se", "2i", 0.231, 0.3289, 0.4197], ["Se", "2i", 0.2391, 0.1417, 0.0957], ["Se", "2i", 0.2438, 0.0181, 0.7482], ["Se", "2i", 0.2605, 0.6643, 0.0712], ["Se", "2i", 0.2735, 0.5305, 0.7441], ["Se", "2i", 0.2945, 0.7849, 0.3965]], "relaxed_in": "r²SCAN", "before_relaxation": {"source": "a measured one from the Crystallography Open Database", "space_group": "P-1", "cell": {"a": 6.773, "b": 8.68, "c": 10.63, "alpha": 74.52, "beta": 76.33, "gamma": 69.18}, "sites": [["Li", "1a", 0, 0, 0], ["Li", "1f", 0.5, 0, 0.5], ["Li", "2i", 0.0123, 0.3509, 0.6913], ["Li", "2i", 0.4699, 0.3121, 0.1774], ["Ge", "2i", 0.0424, 0.0275, 0.2944], ["Ge", "2i", 0.0532, 0.7415, 0.5951], ["Ge", "2i", 0.0677, 0.6165, 0.9472], ["Se", "2i", 0.2328, 0.3304, 0.4217], ["Se", "2i", 0.2427, 0.1425, 0.0953], ["Se", "2i", 0.2459, 0.018, 0.7494], ["Se", "2i", 0.2636, 0.666, 0.072], ["Se", "2i", 0.2754, 0.5299, 0.7439], ["Se", "2i", 0.2986, 0.7845, 0.3956]]}}, "values": {"formation_energy_eV_per_atom": -0.742, "energy_above_hull_meV_per_atom": 0, "cohesive_energy_eV_per_atom": 3.37, "band_gap_eV": 1.55, "gap_is_direct": false, "least_direct_gap_eV": 1.62, "density_g_per_cm3": 4.14, "volume_Å3_per_atom": 23.79, "magnetic_order": "none", "dimensions_of_bonding": 3, "is_polar": false, "nearest_neighbours_Å": {"Ge–Se": 2.3, "Li–Se": 2.74}, "neighbours": {"Li1": "6 Se (2 at 2.81, 2 at 2.84 and 2 at 2.87 Å) [LiSe₆ octahedron, angles 85 to 95°]", "Li2": "6 Se (4 at 2.83 and 2 at 3.25 Å) [LiSe₆ octahedron, uneven bonds, angles 79 to 101°]", "Li3": "6 Se at 2.76 to 3.17 Å [LiSe₆ octahedron, uneven bonds, angles 81 to 104°]", "Li4": "6 Se at 2.74 to 2.97 Å [LiSe₆ octahedron, angles 80 to 103°]", "Ge1, Ge2 and Ge3": "3 Se at 2.30 to 2.44 Å and 1 Ge at 2.41 to 2.42 Å [GeSe₃, with angles of 104 to 116°]", "Se1, Se3 and Se4": "1 Ge at 2.30 Å and 4 Li at 2.74 to 2.97 Å", "Se2, Se5 and Se6": "2 Ge at 2.39 to 2.44 Å (91 to 97° apart) and 2 Li at 2.87 to 3.25 Å"}, "shortest_distances_of_other_pairs_Å": {"Li–Ge": 3.32, "Li–Li": 3.79}, "lowest_mixture_of_other_formulas": [{"formula": "Li4GeSe4", "space_group": "P4_2/nmc", "share_of_atoms": 0.562, "formation_energy_eV_per_atom": -1.101, "structure_is_by_analogy": true}, {"formula": "GeSe2", "space_group": "P2_1/c", "share_of_atoms": 0.375, "formation_energy_eV_per_atom": -0.317, "structure_is_from": "the Materials Project"}, {"formula": "Ge", "share_of_atoms": 0.062}], "energy_above_that_mixture_meV_per_atom": -3}, "measured": ["Measured at an unlisted temperature: a = 6.773 Å, b = 8.680 Å, c = 10.630 Å, α = 74.52°, β = 76.33° and γ = 69.18° (Li et al., Dalton Transactions, 2017; COD 7044705). The relaxed volume is 2.7% larger. In the measured cell, the relaxed fractional coordinates put every atom within 0.04 Å of its measured place.", "Measured: band gap 2.08 eV (UV-visible-NIR diffuse reflectance).", "Measured on Li3Ge3Se6 (triclinic): density 4.255 g/cm³ (X-ray density).", "Measured on Li3Ge3Se6 (triclinic): density 4.255 g/cm³ (calculated from lattice parameters, X-ray).", "Measured: volume 23.17 Å³/atom (296 K, diffraction)."], "notes_on_the_results": {"notes": ["Through its 6 Se, each Li shares edges with 4 Li and 0 to 4 Ge, and corners with 6 Li (Li–Se–Li 166 to 179°) and 0 to 8 Ge. Through its 3 Se, each Ge shares edges with 2 Li, and corners with 4 Li and 2 Ge (Ge–Se–Ge 91 to 97°).", "The relaxed crystal is itself among the listed phases, and the Materials Project or the COD lists a sample in its space group.", "No moments survive from a start with parallel spins.", "The band gap is indirect, from Γ to the zone-boundary point k = (0, 0.5, 0.5). The least direct gap lies at the zone-boundary point k = (0, 0.5, 0.5). Here k is in the reciprocal axes of the conventional cell."]}, "run_times": {"relaxation_and_ground_state": ["The learned potential PET-MAD, first guess at the structure, which DFT may not use (24 atoms): 10 s on 4 vCPUs (Intel Xeon).", "r²SCAN single point, 2 runs (24 atoms): 15 s (18 k-points, spin-polarised) and 27 s (90 k-points) on 16 vCPUs (AMD EPYC).", "r²SCAN relaxation (24 atoms, 18 k-points, 6 steps): 15 s on 16 vCPUs (AMD EPYC).", "r²SCAN single point with band energies, 2 runs (24 atoms, 18 k-points): 19 s (bands at 45 k-points) and 35 s (bands at 94 k-points) on 16 vCPUs (AMD EPYC).", "Together these used 30 vCPU-minutes."]}}